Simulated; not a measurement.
{"formula": "CsCuInP6O18", "space_group": "P-1", "property": "magnetic ground state among collinear orders", "method": {"name": "r²SCAN", "program": "dft", "known_error": "On insulators without a U in our tests, it told rightly whether a magnet has a net moment or is an antiferromagnet in 124 of 135, missed measured ordered moments by 0.4 μB on average, and gave an order to 9 of 22 that really have none. Its competing phases and elements may have used any of our builds. Put on one zero, their energies agreed within 0.13 meV per atom in nine of ten, but about one magnetic run in fifty ended in another state."}, "notes": ["The moments are spins alone, and a site's is that within a sphere whose radius is about 0.4 of its atom's shortest bond.", "A label such as O3 counts that element's sites, in the structure's order."], "caution": "Some of these results are doubtful; see the notes after them.", "structure": {"cell": {"a": 5.146, "b": 8.9, "c": 9.391, "alpha": 86.45, "beta": 74.24, "gamma": 73.67}, "sites": [["Cs", "1a", 0, 0, 0], ["Cu", "1e", 0.5, 0.5, 0], ["In", "1f", 0.5, 0, 0.5], ["P", "2i", 0.06, 0.5412, 0.8013], ["P", "2i", 0.1005, 0.7575, 0.5455], ["P", "2i", 0.4998, 0.7571, 0.2503], ["O", "2i", 0.1703, 0.6067, 0.6399], ["O", "2i", 0.1769, 0.8891, 0.6021], ["O", "2i", 0.1841, 0.5974, 0.9069], ["O", "2i", 0.1934, 0.2086, 0.4673], ["O", "2i", 0.1945, 0.3588, 0.7645], ["O", "2i", 0.2507, 0.4256, 0.1653], ["O", "2i", 0.3156, 0.6901, 0.3924], ["O", "2i", 0.401, 0.7462, 0.1191], ["O", "2i", 0.4802, 0.0854, 0.7113]], "relaxed_in": "r²SCAN", "starting_structure": "a calculated one from the Materials Project"}, "values": {"magnetic_order": "ferromagnetic", "kind_of_order_is_decided_in_this_method": false, "net_moment_μB_per_formula_unit": 1.0, "magnetisation_T": 0.029, "site_moments_μB": {"Cu": 0.76, "O3": 0.04, "O6": 0.05}, "list_of_orders": [{"order": "spins opposed in all of the Cu–Cu pairs at 5.15 Å, all at 8.90 Å and none at 9.39 Å", "energy_meV_per_magnetic_atom": -0.6}, {"order": "spins opposed in all of the Cu–Cu pairs at 5.15 Å, none at 8.90 Å and none at 9.39 Å", "energy_meV_per_magnetic_atom": -0.6}, {"order": "spins opposed in all of the Cu–Cu pairs at 5.15 Å, none at 8.90 Å and all at 9.39 Å", "energy_meV_per_magnetic_atom": -0.6}, {"order": "spins opposed in all of the Cu–Cu pairs at 5.15 Å, all at 8.90 Å and all at 9.39 Å", "energy_meV_per_magnetic_atom": -0.6}, {"order": "parallel spins", "energy_meV_per_magnetic_atom": 0}]}, "ground_state": {"method": "r²SCAN", "program": "dft", "energy_above_hull_meV_per_atom": 0}, "notes_on_the_results": {"notes": ["By their coarse meshes of k-points, the list's energies can be several meV off.", "The lowest orders that were compared lie within 1 meV per magnetic atom of each other, so in this method the crystal would order only below about 10 K, if at all, unless other pairs of spins couple more strongly.", "The crystal's relaxation began in space group P1 with 27 atoms in the primitive cell, and ended within 0.03 Å of the higher symmetry of space group P-1.", "The magnetic order is undecided, since the lowest states are too close to rank with confidence. One of them has opposed spins and no net moment, and the values are for another.", "No state is clearly lower than this one, of those found from nine collinear starts. The list's distances and energies, per Cu, are from rougher runs with fewer k-points, on the structure relaxed from parallel spins. With the two compared states relaxed and with the full k-points, the best other state (spins opposed in all of the pairs at 5.15 Å, all at 8.90 Å and all at 9.39 Å) lies 0.7 meV per Cu lower. That is so slight that parallel spins are shown by convention. The gap depends on the order: in r²SCAN and on the same k-points, another state, with opposed spins and no net moment, has a gap that is 0.11 eV wider. The list leaves out further states, from 0.0 up.", "Without a U, the gap in r²SCAN of a compound with moments on an open d shell can be several times too narrow."]}}